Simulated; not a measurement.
{"formula": "Mg2ZnAl3", "space_group": "Cm", "property": "orbital make-up of the electronic states", "method": {"name": "r²SCAN, with Löwdin's projections of the states", "program": "our DFT code", "known_error": "In our tests on 61 crystals, our DFT code and VASP agreed within 0.05 eV on a centre and 1 point on a share nine times in ten, but another choice of orbitals often changes a share by 10 to 60% of itself, and typically moves a centre by 0.1 eV, or by 0.3 for an early metal's d and 0.7 for a metal's p."}, "notes": ["Our DFT code projects the states on free atoms' orbitals, made orthogonal by Löwdin's method, and our own script averages over energy, so counts and shares are approximate.", "A shell's centre is the mean energy of the middle 80% of its filled states, over all its element's atoms, and its marks are the means around their 10% and 90% points. Its count includes its share of the bonds, so a formally empty shell has one too.", "In our tests against measurement (in arXiv:1505.05245 and arXiv:2007.11150), r²SCAN put the d states of Zn and Cd 1.6 to 3.2 eV too high.", "Energies are from the Fermi level, and states are counted down to −17 eV. A shell may have gaps between its marks, so its centre is a mean and needn't be a level. Weight in a distant band can pull a mark far out, and the centre too.", "Densities of states are of both spins, and are converged to about 5%, except beside narrow peaks and in dips. Those at the Fermi level are averaged over about 0.1 eV, so beside a steep edge they take in its tail."], "caution": "Some of these results are doubtful; see the notes after them.", "values": {"filled_shells": {"Zn 3d": {"electrons_per_atom": 9.9, "centre_eV": -7.91, "lower_mark_eV": -8.0, "upper_mark_eV": -7.7}, "Al 3p": {"electrons_per_atom": 2.8, "centre_eV": -3.25, "lower_mark_eV": -7.2, "upper_mark_eV": -0.7}}, "states_at_the_fermi_level_per_eV_per_atom": 0.22, "mean_states_per_eV_per_atom_in_ranges_from_the_fermi_level": {"−1.5 to 0 eV": 0.36, "−0.3 to 0 eV": 0.23, "0 to 0.3 eV": 0.22, "0 to 1.5 eV": 0.32}, "shares_at_the_fermi_level_percent": {"Al 3p": 55, "Zn 3d": 1, "the rest": 45}, "states_at_the_fermi_level_per_eV_per_atom_of_its_element": {"Zn 3d": 0.007, "Al 3p": 0.24}}, "structure": {"cell": {"a": 9.428, "b": 4.072, "c": 7.148, "beta": 124.62}, "sites": [["Mg", "2a", 0, 0, 0], ["Mg", "2a", 0.1497, 0, 0.6793], ["Zn", "2a", 0.433, 0, 0.6697], ["Al", "2a", 0.4124, 0, 0.2929], ["Al", "2a", 0.7244, 0, 0.0343], ["Al", "2a", 0.7526, 0, 0.4284]], "relaxed_in": "r²SCAN", "starting_structure": "a guess, made by putting other elements into a known structure and scaling its cell"}, "ground_state": {"method": "r²SCAN", "program": "our DFT code", "energy_above_hull_meV_per_atom": 46, "magnetic_order": "none"}, "notes_on_the_results": {"notes": ["Within 1.5 eV of the Fermi level the density of states, per eV and atom and averaged over about 0.1 eV, is highest (0.44) at +1.45 eV. Within 1.5 eV of the Fermi level it is lowest (0.21) at +0.10 eV.", "The rest of the states lies in shells that aren't named, such as most elements' outer s, or in no orbital, as between the atoms. At the Fermi level it is so large that the named shells are a poor description. Most metals' empty p shells aren't projected on, so their neighbours' counts and shares take in part of that weight.", "The remaining notes are on the crystal's structure and ground state.", "The crystal's relaxation moved far from the starting structure.", "Another structure of this formula, one from Alexandria in space group R-3m, lies 22 meV per atom below the crystal."]}, "run_times": {"this_property": ["Our DFT code, r²SCAN single point with density of states (6 atoms, 10×10×10 k-mesh, 18×18×18 k-mesh for the density of states): 37 s on 16 vCPUs (AMD EPYC)."]}}